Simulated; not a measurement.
{"title": "The residual resistivity of Rh (fcc) with Ge on sites of Rh, 12.0 for each 100 of all its sites", "composition, at.%": {"Rh": 88.0, "Ge": 12.0}, "the perfect crystal": "Rh (fcc), Fm-3m (225)", "series": ["The residual resistivity of Rh (fcc) with Ge on sites of Rh", "The residual resistivity of Rh (fcc) with defects, about 12 for each 100 of all the crystal's sites", "The residual resistivity of metals with Ge on sites of the host, about 12 for each 100 of all the crystal's sites"], "method": "The Kubo–Greenwood formula, summed by our own script on the levels and velocities of plane-wave PAW DFT in VASP 6.6.1, in r²SCAN, PBEsol and LDA, all on structures that PBEsol relaxed at 400 eV on 2×2×2 k-points. Each method has one self-consistent run on each cell, on 8 other inequivalent k-points, at 400 eV, with a Gaussian smearing of 0.1 eV and the PBE PAW datasets Ge and Rh. The runs have no spin, and no moments were tried. A periodic cell conducts perfectly by itself, so each one's conductivity, as a mean over directions, was summed with an added scattering rate η of 0.1 to 0.5 eV (a Lorentzian's half width), and fitted to 1/(ρ + aη) + cη. The result is the cells' mean ρ, and the extrapolation is our own. The atoms are at rest, so it leaves out phonons, as well as grain boundaries, surfaces, spin–orbit coupling and localisation beyond the cell.", "structures found by": "Three supercells of different shapes each had 208 Rh sites. In each, 25 random Rh atoms were replaced by Ge. Each cell was shaken and relaxed on the learned potential PET-MAD, and PBEsol then relaxed its atoms and its cell. The disorder is frozen in, and wasn't annealed. We didn't calculate whether the crystal would hold so much, or would hold it in this form, so a real film may instead have other defects, clusters or a second phase.", "our tests": "We compared about 680 of our results with about 3 defects for each 100 sites, in PBEsol, with the dilute limit by another method and program, which they needn't match exactly. In hosts with ample carriers, about 530 defects with no spin gave a median of 0.99 times that limit, with four fifths between 0.78 and 1.22 times, and all between 0.3 and 2.5. Another 70 weak scatterers, whose limit is under 5 µΩ·cm, gave 0.8 to 2.3 times, and 34 that were run with spin 0.2 to 1.9. In semimetals and other hosts with few carriers, 46 gave 0.1 to 3.3 times. That leaves out the cases that we call unresolved and ten whose guests lay in another place, and no larger amount was compared. The functionals share these errors, so their spread is no bound on them.", "lab check": "This method narrowly passed its lab check on crystals. r²SCAN (or PBEsol, for three with moments) was off by a factor of 1.32 on average, where our limit for passing is 1.35, against the measured residual resistivities of 21 crystals with 2 to 26% of vacancies or solutes. It gave 0.6 to 1.3 times the measured value, but 3.5 times for one nitride whose perfect crystal is unstable. It put in the right order all ten pairs that differ only in amount, and whose measured values differ by over 20%. None had interstitials or exchanged atoms, and none was of NiAl, TiN, Ru, Mo, Rh or Ir.", "results": {"r²SCAN": {"the residual resistivity, in µΩ·cm": 44.4, "the same from each cell alone, µΩ·cm": [43.5, 43.5, 46.1], "the same from η of 0.2 to 0.6 eV, µΩ·cm": 44.5, "the same for the perfect crystal, which should give zero, µΩ·cm": 0.3, "states at the Fermi level, per eV and atom": 1.1, "the perfect crystal's states there": 1.1}, "PBEsol": {"the residual resistivity, in µΩ·cm": 43.7, "the same from each cell alone, µΩ·cm": [42.8, 42.9, 45.2], "the same from η of 0.2 to 0.6 eV, µΩ·cm": 43.7, "the same for the perfect crystal, which should give zero, µΩ·cm": 0.3, "states at the Fermi level, per eV and atom": 1.2, "the perfect crystal's states there": 1.2}, "LDA": {"the residual resistivity, in µΩ·cm": 43.4, "the same from each cell alone, µΩ·cm": [42.6, 42.7, 45.0], "the same from η of 0.2 to 0.6 eV, µΩ·cm": 43.5, "the same for the perfect crystal, which should give zero, µΩ·cm": 0.3, "states at the Fermi level, per eV and atom": 1.2, "the perfect crystal's states there": 1.2}}, "the methods' range, as % of their mean": 2, "the resistivity over the number of defects for each 100 of all the sites, µΩ·cm": {"r²SCAN": 3.7, "PBEsol": 3.6, "LDA": 3.6}, "the relaxed cells, in PBEsol": {"density, g/cm³": 12.2, "the perfect crystal's density, g/cm³": 12.7, "swelling over the perfect crystal with as many sites, % by volume (unsure by 0.5 points or more)": 0.8, "the largest principal strain of any cell against the perfect crystal, at equal volumes, % (unsure by up to 2 points)": 0.5, "rms move of the atoms from their sites, Å": 0.08, "shortest and typical distance from an atom of the first element to the nearest of the second, Å": {"Ge–Ge": [2.75, 2.97], "Ge–Rh": [2.49, 2.57], "Rh–Rh": [2.58, 2.64]}}, "the first cell": {"vectors, Å": [[3.784, -9.507, 9.454], [3.761, -7.606, -11.336], [13.207, 5.704, 0.014]], "atoms, Å": [["Ge", 15.08, -13.39, -2.01], ["Ge", 18.82, -9.53, -1.86], ["Ge", 15.13, -11.18, 0.03], ["Ge", 7.66, -5.78, -9.42], ["Ge", 5.62, -9.54, -7.78], ["Ge", 11.28, -3.9, -7.4], ["Ge", 5.66, -11.52, -5.55], ["Ge", 15.08, -5.69, -1.87], ["Ge", 9.34, -13.2, 0.04], ["Ge", 5.65, -7.63, -5.74], ["Ge", 7.57, -9.5, -1.88], ["Ge", 13.24, -9.53, 3.77], ["Ge", 5.65, -5.71, -3.77], ["Ge", 9.53, -3.95, -1.97], ["Ge", 17.01, -3.79, 5.7], ["Ge", 1.91, -3.83, -5.68], ["Ge", 5.54, -3.81, -1.76], ["Ge", 7.41, -1.77, -2.01], ["Ge", 9.53, 0.16, -1.93], ["Ge", 3.78, -7.57, 0.01], ["Ge", 9.55, -1.92, 0.23], ["Ge", 9.31, -7.7, 5.67], ["Ge", 11.3, -5.69, 5.69], ["Ge", 13.31, -3.69, 5.71], ["Ge", 11.27, 3.78, 0.02], ["Rh", 16.92, -3.81, -9.46], ["Rh", 16.96, -5.73, -7.56], ["Rh", 16.97, -7.59, -5.62], ["Rh", 15.08, -11.39, -3.81], ["Rh", 16.98, -9.5, -3.74], ["Rh", 18.87, -7.63, -3.72], ["Rh", 16.91, -11.45, -1.91], ["Rh", 11.31, -5.84, -9.45], ["Rh", 12.91, -3.73, -9.36], ["Rh", 15.02, -1.98, -9.47], ["Rh", 9.4, -9.51, -7.54], ["Rh", 11.3, -7.63, -7.55], ["Rh", 13.19, -5.71, -7.54], ["Rh", 15.08, -3.81, -7.53], ["Rh", 9.43, -11.41, -5.64], ["Rh", 11.31, -9.49, -5.68], ["Rh", 13.2, -7.6, -5.65], ["Rh", 15.1, -5.72, -5.66], ["Rh", 17.09, -3.82, -5.74], ["Rh", 9.47, -13.3, -3.72], ["Rh", 11.32, -11.38, -3.76], ["Rh", 13.19, -9.5, -3.77], ["Rh", 15.08, -7.59, -3.78], ["Rh", 16.98, -5.7, -3.76], ["Rh", 9.42, -15.2, -1.86], ["Rh", 11.32, -13.38, -1.73], ["Rh", 13.18, -11.37, -1.89], ["Rh", 15.08, -9.47, -1.89], ["Rh", 16.95, -7.58, -1.87], ["Rh", 17.04, -9.49, 0.0], ["Rh", 18.88, -7.57, 0.01], ["Rh", 5.63, -7.58, -9.49], ["Rh", 9.75, -3.67, -9.45], ["Rh", 7.49, -7.67, -7.5], ["Rh", 9.44, -5.72, -7.57], ["Rh", 13.21, -1.88, -7.51], ["Rh", 15.09, 0.0, -7.54], ["Rh", 7.49, -9.58, -5.68], ["Rh", 9.41, -7.63, -5.66], ["Rh", 11.31, -5.76, -5.62], ["Rh", 13.22, -3.82, -5.65], ["Rh", 15.11, -1.9, -5.65], ["Rh", 7.57, -11.42, -3.75], ["Rh", 9.42, -9.49, -3.78], ["Rh", 11.31, -7.61, -3.75], ["Rh", 13.21, -5.7, -3.76], ["Rh", 15.12, -3.8, -3.77], ["Rh", 7.55, -13.28, -1.86], ["Rh", 9.48, -11.39, -1.87], ["Rh", 11.3, -9.48, -1.88], ["Rh", 13.22, -7.61, -1.87], ["Rh", 16.97, -3.8, -1.87], ["Rh", 7.5, -15.25, -0.01], ["Rh", 11.37, -11.38, 0.02], ["Rh", 13.19, -9.48, 0.04], ["Rh", 15.08, -7.61, 0.03], ["Rh", 16.96, -5.71, 0.03], ["Rh", 13.19, -11.39, 1.93], ["Rh", 15.1, -9.49, 1.95], ["Rh", 17.0, -7.6, 1.89], ["Rh", 3.76, -7.6, -7.58], ["Rh", 5.68, -5.66, -7.67], ["Rh", 7.58, -3.82, -7.61], ["Rh", 7.51, -5.69, -5.7], ["Rh", 9.41, -3.8, -5.65], ["Rh", 11.32, -1.9, -5.63], ["Rh", 13.22, -0.01, -5.66], ["Rh", 5.66, -9.53, -3.73], ["Rh", 7.5, -7.59, -3.85], ["Rh", 9.39, -5.72, -3.79], ["Rh", 11.32, -3.8, -3.79], ["Rh", 13.2, -1.91, -3.76], ["Rh", 15.11, -0.01, -3.77], ["Rh", 5.66, -11.39, -1.87], ["Rh", 9.43, -7.62, -1.88], ["Rh", 11.35, -5.73, -1.88], ["Rh", 13.21, -3.82, -1.88], ["Rh", 15.09, -1.92, -1.87], ["Rh", 7.52, -11.37, 0.01], ["Rh", 9.44, -9.52, 0.04], ["Rh", 11.31, -7.59, 0.03], ["Rh", 13.21, -5.72, 0.02], ["Rh", 15.08, -3.78, 0.05], ["Rh", 7.52, -13.32, 1.91], ["Rh", 9.45, -11.41, 1.89], ["Rh", 11.34, -9.49, 1.93], ["Rh", 13.2, -7.59, 1.93], ["Rh", 15.1, -5.71, 1.91], ["Rh", 16.96, -3.79, 1.91], ["Rh", 15.12, -7.59, 3.81], ["Rh", 16.98, -5.71, 3.79], ["Rh", 3.84, -5.73, -5.66], ["Rh", 5.67, -3.79, -5.71], ["Rh", 7.54, -1.93, -5.65], ["Rh", 3.82, -7.62, -3.79], ["Rh", 7.41, -3.81, -3.66], ["Rh", 9.36, -1.96, -3.66], ["Rh", 11.33, -0.02, -3.77], ["Rh", 13.24, 1.9, -3.77], ["Rh", 5.66, -7.65, -1.85], ["Rh", 7.52, -5.79, -1.88], ["Rh", 11.22, -1.9, -1.79], ["Rh", 13.22, -0.01, -1.88], ["Rh", 5.62, -9.5, 0.04], ["Rh", 7.55, -7.61, 0.03], ["Rh", 9.44, -5.72, 0.02], ["Rh", 11.36, -3.82, 0.03], ["Rh", 13.2, -1.91, 0.01], ["Rh", 15.09, -0.04, 0.0], ["Rh", 5.66, -11.39, 1.9], ["Rh", 7.56, -9.5, 1.91], ["Rh", 9.43, -7.6, 1.92], ["Rh", 11.3, -5.7, 1.93], ["Rh", 13.21, -3.82, 1.93], ["Rh", 15.09, -1.89, 1.93], ["Rh", 7.51, -11.41, 3.77], ["Rh", 9.42, -9.48, 3.78], ["Rh", 11.29, -7.55, 3.81], ["Rh", 13.2, -5.66, 3.84], ["Rh", 15.12, -3.78, 3.79], ["Rh", 13.25, -7.62, 5.64], ["Rh", 15.15, -5.72, 5.68], ["Rh", 3.78, -3.8, -3.8], ["Rh", 5.62, -1.86, -3.82], ["Rh", 7.6, -0.01, -3.87], ["Rh", 3.8, -5.7, -1.92], ["Rh", 11.35, 1.92, -1.89], ["Rh", 13.21, 3.79, -1.86], ["Rh", 5.69, -5.72, 0.01], ["Rh", 7.7, -3.64, -0.25], ["Rh", 11.35, 0.01, 0.03], ["Rh", 13.22, 1.89, 0.02], ["Rh", 5.65, -7.61, 1.9], ["Rh", 7.55, -5.68, 1.88], ["Rh", 9.42, -3.81, 1.91], ["Rh", 11.38, -1.91, 1.95], ["Rh", 13.21, 0.02, 1.91], ["Rh", 5.64, -9.51, 3.77], ["Rh", 7.52, -7.58, 3.78], ["Rh", 9.44, -5.72, 3.84], ["Rh", 11.33, -3.8, 3.82], ["Rh", 13.23, -1.9, 3.84], ["Rh", 15.1, 0.01, 3.81], ["Rh", 5.66, -11.4, 5.69], ["Rh", 7.51, -9.52, 5.67], ["Rh", 15.15, -1.85, 5.7], ["Rh", 11.26, -7.61, 7.46], ["Rh", 13.2, -5.7, 7.49], ["Rh", 15.13, -3.8, 7.55], ["Rh", 1.89, -3.83, -1.89], ["Rh", 3.76, -1.91, -1.89], ["Rh", 5.61, 0.01, -1.89], ["Rh", 3.74, -3.82, 0.03], ["Rh", 5.66, -1.91, 0.0], ["Rh", 7.7, -0.13, -0.14], ["Rh", 9.44, 1.94, 0.03], ["Rh", 3.78, -5.7, 1.9], ["Rh", 5.68, -3.8, 1.87], ["Rh", 7.53, -1.92, 1.9], ["Rh", 9.45, 0.02, 1.91], ["Rh", 11.3, 1.93, 1.9], ["Rh", 3.79, -7.58, 3.79], ["Rh", 5.68, -5.7, 3.77], ["Rh", 7.54, -3.82, 3.76], ["Rh", 9.43, -1.9, 3.78], ["Rh", 11.33, -0.03, 3.8], ["Rh", 5.67, -7.6, 5.69], ["Rh", 7.53, -5.67, 5.69], ["Rh", 9.41, -3.79, 5.68], ["Rh", 11.31, -1.89, 5.68], ["Rh", 5.65, -9.5, 7.58], ["Rh", 7.53, -7.59, 7.6], ["Rh", 9.4, -5.69, 7.57], ["Rh", 1.89, -1.91, 0.0], ["Rh", 3.78, -0.01, 0.0], ["Rh", 5.69, 1.89, 0.0], ["Rh", 1.88, -3.84, 1.89], ["Rh", 3.78, -1.91, 1.88], ["Rh", 5.67, -0.03, 1.88], ["Rh", 3.78, -3.81, 3.78], ["Rh", 3.82, -5.69, 5.69], ["Rh", 3.8, -7.59, 7.59], ["Rh", 13.2, 5.69, 0.01]]}, "run_times": ["relaxations with the learned potential PET-MAD, and not DFT, 4 runs (208 atoms): 33 to 39 s each on 4 vCPUs (AMD EPYC, Intel Xeon).", "PBEsol relaxation, in VASP, 4 runs (208 atoms): 1,520 to 5,937 s each on 32 vCPUs (AMD EPYC, Intel Xeon).", "r²SCAN single point with optical matrix elements, in VASP, 6 runs (208 atoms): 2,583 to 5,701 s each on 32 vCPUs (AMD EPYC, Intel Xeon).", "PBEsol single point with optical matrix elements, in VASP, 6 runs (208 atoms): 1,540 to 5,702 s each on 32 vCPUs (AMD EPYC, Intel Xeon).", "LDA single point with optical matrix elements, in VASP, 6 runs (208 atoms): 1,987 to 4,689 s each on 32 vCPUs (AMD EPYC)."]}